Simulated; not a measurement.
{"formula": "CdZn2S3", "space_group": "Cc", "property": "lattice thermal conductivity", "of": {"temperature_K": 600}, "method": {"name": "the phonons' Boltzmann equation with three-phonon, four-phonon and isotope scattering, and wave-like tunnelling between branches, on forces from r²SCAN", "program": "The DFT code, phono3py 4.13 and FourPhonon 1.3, with our own scripts for the force constants", "known_error": "In our test of r²SCAN near 300 K on 44 crystals that are bonded in three dimensions, it lay typically 13% above single crystals' measured values and 50% above polycrystals', and one in ten was off by a factor of 2."}, "notes": ["Cd and Zn are ordered here on sites with like surroundings, over which a real sample may mix them at random. The conductivity is the ordered model's. Scattering by disorder is left out, so the disordered alloy's may be several times lower, above all where it mixes unlike masses.", "The conductivity is a mean over directions, for the perfect lattice as it is at 0 K, whether or not that survives to this temperature.", "The force constants were fitted to the forces in 142 randomly displaced supercells, with Born charges found by perturbation theory with r²SCAN.", "The strongest bonds set the cubic forces' share, which says little of a loosely held atom.", "The carriers' medians are weighted by the heat that each mode carries, and that of the free path needn't be the product of the other two. These medians follow whichever modes still carry the heat, so more scattering can raise them.", "Branches are counted from the lowest at each wavevector.", "The phonons' mesh has 810 wavevectors, and a listed mode's share of the heat is that of all its equivalent wavevectors together. The modes nearest Γ also stand for the longer waves that the mesh misses, so their shares, and those of the lowest frequencies, depend on the mesh. The four-phonon rates are sampled at random, so the lifetime and share of a mode that is scattered mostly that way can be far off.", "Tunnelling between branches is in the conductivity, and is left out of the shares of the heat and of the medians.", "The grains' walls are taken to scatter every phonon. The values by axis within one grain have the bulk crystal's tunnelling.", "An element's sites are numbered in the order in which the structure lists them.", "Wavevectors q are in the reciprocal axes of the conventional cell.", "The remaining notes are on the crystal's structure and ground state.", "The gap in r²SCAN is typically 20 to 30% too narrow, by our tests."], "values": {"conductivity_W_per_m_K": 4.4, "conductivity_by_axis_W_per_m_K": {"a": 4.7, "b": 4.1, "c": 4.6}, "principal_conductivities_W_per_m_K": [4.1, 4.4, 4.8], "isotopically_pure_conductivity_W_per_m_K": 4.5, "conductivity_in_100_nm_grains_W_per_m_K": 2.4, "conductivity_by_axis_within_one_100_nm_grain_W_per_m_K": {"a": 2.5, "b": 2.2, "c": 2.4}, "frequency_below_which_heat_is_carried_in_100_nm_grains_cm-1": {"50%": 46, "90%": 125}, "percent_of_heat_by_the_lowest_three_branches_in_100_nm_grains": 68, "lattice_thermal_diffusivity_mm2_per_s": 2.3, "isochoric_heat_capacity_MJ_per_m3_K": 1.9, "heat_carriers": {"median_free_path_nm": 98, "median_speed_km_per_s": 2.5, "median_lifetime_ps": 36, "percent_of_heat_capacity_that_carries_half_the_heat": 0.42}, "frequency_below_which_heat_is_carried_cm-1": {"50%": 37, "90%": 87}, "percent_of_heat_by_frequency_cm-1": {"0 to 40": 61, "40 to 60": 22, "60 to 80": 6, "80 to 100": 2, "100 to 120": 3, "120 to 140": 3, "over 140": 3}, "percent_of_heat_by_branch": {"1": 30, "2": 29, "3": 24, "4": 3, "5": 2, "6": 1, "7 to 36": 12}, "modes_that_carry_the_most_heat": [{"branch": 3, "at": "q = (1/9, 1/5, 0)", "equivalent_wavevectors": 4, "frequency_cm-1": 39, "speed_km_per_s": 4.8, "lifetime_ps": 52, "percent_of_heat": 3.5}, {"branch": 3, "at": "q = (0, 1/5, 0)", "equivalent_wavevectors": 2, "frequency_cm-1": 29, "speed_km_per_s": 5.0, "lifetime_ps": 78, "percent_of_heat": 3.3}, {"branch": 3, "at": "q = (0, 1/5, 1/9)", "equivalent_wavevectors": 4, "frequency_cm-1": 39, "speed_km_per_s": 4.6, "lifetime_ps": 48, "percent_of_heat": 3.0}, {"branch": 3, "at": "q = (1/9, 0, 0)", "equivalent_wavevectors": 2, "frequency_cm-1": 31, "speed_km_per_s": 5.3, "lifetime_ps": 64, "percent_of_heat": 3.0}, {"branch": 3, "at": "q = (0, 0, 1/9)", "equivalent_wavevectors": 2, "frequency_cm-1": 32, "speed_km_per_s": 5.3, "lifetime_ps": 49, "percent_of_heat": 2.4}, {"branch": 3, "at": "q = (1/9, 1/5, −1/9)", "equivalent_wavevectors": 4, "frequency_cm-1": 46, "speed_km_per_s": 4.9, "lifetime_ps": 33, "percent_of_heat": 2.4}, {"branch": 3, "at": "q = (1/9, 0, −1/9)", "equivalent_wavevectors": 2, "frequency_cm-1": 30, "speed_km_per_s": 4.4, "lifetime_ps": 55, "percent_of_heat": 1.9}, {"branch": 2, "at": "q = (1/9, 1/5, 0)", "equivalent_wavevectors": 4, "frequency_cm-1": 24, "speed_km_per_s": 3.0, "lifetime_ps": 65, "percent_of_heat": 1.8}], "heat_capacity_weighted_anharmonic_linewidth_percent_of_frequency": 3.3, "cubic_forces_at_classical_thermal_displacements_percent_of_harmonic": 29, "four_phonon_percent_of_heat_carrying_phonons_scattering": 28, "tunnelling_percent_of_conductivity": 4}, "structure": {"cell": {"a": 6.787, "b": 11.804, "c": 6.76, "beta": 109.08}, "sites": [["Cd", "4a", 0, 0.0869, 0], ["Zn", "4a", 0.0004, 0.417, 0.0028], ["Zn", "4a", 0.0017, 0.2547, 0.5038], ["S", "4a", 0.1053, 0.4185, 0.3696], ["S", "4a", 0.1357, 0.2625, 0.8717], ["S", "4a", 0.1386, 0.0947, 0.3946]], "relaxed_in": "r²SCAN", "starting_structure": "a calculated one from the Alexandria database"}, "ground_state": {"method": "r²SCAN", "program": "dft", "energy_above_hull_meV_per_atom": 10, "magnetic_order": "none"}, "notes_on_the_results": {"notes": ["The direction of the lowest principal value lies along b.", "The conductivity would be 44% higher without four-phonon scattering, and unchanged in the relaxation-time approximation.", "Our own correction for the longest sound waves, which phono3py's mesh samples poorly, gives 16% of the conductivity.", "Tunnelling isn't calculated again for the mean values without four-phonon scattering, with one isotope of each element and in grains, but is held at 0.19 W/(m K).", "By the fitted force constants, the lowest optical mode at Γ is 55 cm⁻¹, moving the atoms mostly along a, with 64% of its kinetic energy on Cd, 18% on Zn (10% on Zn2) and 17% on S; and the lowest mode of the waves that double the cell, at q = (0, 0, 1/2), is 44 cm⁻¹, with 52% of its kinetic energy on Cd, 27% on Zn (14% on Zn1 and 13% on Zn2) and 21% on S.", "A separate calculation of its harmonic spectrum, by frozen waves, found no imaginary mode at its own wavevectors."]}, "run_times": {"this_property": ["Drawing of randomly displaced supercells: 2 s on 4 vCPUs (AMD EPYC).", "r²SCAN single point, 132 runs: from 9 s (36 atoms, 12 k-points) to 24 s (60 atoms, 12 k-points) on 16 vCPUs (AMD EPYC), summing to 33 min.", "r²SCAN single point, 14 runs (36 atoms): from 20 s (2×2×2 k-mesh) to 30 s (9 k-points) on 4 vCPUs (AMD EPYC), summing to 6.0 min.", "r²SCAN DFPT permittivity and Born charges with their ground state (12 atoms, 4×4×4 k-mesh, further k-points of its own for the field's response): 38 s on 16 vCPUs (AMD EPYC).", "phono3py and FourPhonon, phonon Boltzmann transport with three-phonon scattering and randomly sampled four-phonon processes, after a fit of force constants to given forces (12 atoms, 810 three-phonon q-points): 8.3 min on 16 vCPUs (AMD EPYC).", "Together these used 12 vCPU-hours."]}}